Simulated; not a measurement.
{"formula": "MnAg3Au4", "space_group": "I4/mmm", "property": "magnetic moments under pressure", "method": {"name": "r²SCAN, from cells of slightly less and more volume with the shape and atoms relaxed, at 0 K", "program": "dft", "known_error": "In our tests of r²SCAN on three strongly magnetic metals, the net moment's fall with pressure was within 12% of the measured one in two of them, but three times too small in YFe₂, and in 29 crystals whose d ln m/d ln V was 1 or more, another meta-GGA found no magnetic order in half, and typically differed by a factor of two in the rest."}, "notes": ["The values leave out spin–orbit coupling.", "The remaining notes are on the crystal's structure and ground state.", "r²SCAN can give a metal moments that are too large, or that the real one lacks, and can choose the wrong order."], "values": {"log_moment_slope_with_log_volume": 0.16, "hydrostatic_bulk_modulus_GPa": 125}, "structure": {"cell": {"a": 4.117, "c": 16.193}, "sites": [["Mn", "2a", 0, 0, 0], ["Ag", "2b", 0, 0, 0.5], ["Ag", "4e", 0, 0, 0.2511], ["Au", "8g", 0, 0.5, 0.1215]], "relaxed_in": "r²SCAN", "starting_structure": "a calculated one from the Alexandria database"}, "ground_state": {"method": "r²SCAN", "program": "dft", "energy_above_hull_meV_per_atom": 23, "magnetic_order": "ferromagnetic"}, "notes_on_the_results": {"notes": ["With 2% less and more volume (steps of 0.02 in ln V), and the shape and atoms relaxed, in the same magnetic order, the pressure changes by +2.64 and −2.35 GPa, which is a bulk modulus of 125 GPa. Each 1% of volume changes a by 0.41% and c by 0.19%.", "The integral of the spin density's size, which is 0.62 μB per atom, changes by −0.31% when squeezed and by +0.31% when stretched, so d ln m/d ln V is 0.16. The net moment changes by −0.006 and +0.010 μB per formula unit."]}, "run_times": {"this_property": ["r²SCAN relaxation in a fixed cell, 7 runs (8 atoms, 675 k-points, spin-polarised): from 12 s (1 step) to 19 s (3 steps) on 16 vCPUs (AMD EPYC), summing to 1.7 min."]}}